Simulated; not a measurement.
{"formula": "GaAl2N3", "space_group": "Cm", "property": "self-trapping of a carrier as a small polaron", "of": {"carrier": "electron"}, "method": {"name": "r²SCAN supercell at one k-point, searched from several distortions in PBEsol, with the carrier's self-interaction avoided by taking its energy from an orbital of the distorted, neutral cell and its forces from a run with a twentieth of it, and corrected for the cell's size", "program": "VASP 6.6.1, with our DFT code for the permittivities, and pydefect 0.10.1 for the correction", "known_error": "In 34 cases in oxides and halides, of which only three were free holes, it agreed with measurement on whether a carrier traps itself."}, "notes": ["Only a few of the crystal's bonds and sites were distorted, so a trap elsewhere isn't ruled out.", "The remaining notes are on the crystal's structure and ground state.", "The gap in r²SCAN is typically 20 to 30% too narrow, by our tests."], "structure": {"cell": {"a": 11.475, "b": 3.131, "c": 7.414, "beta": 104.81}, "sites": [["Ga", "2a", 0, 0, 0], ["Ga", "2a", 0.3325, 0, 0.6641], ["Al", "2a", 0.0556, 0, 0.6086], ["Al", "2a", 0.3866, 0, 0.2773], ["Al", "2a", 0.6655, 0, 0.3325], ["Al", "2a", 0.7208, 0, 0.945], ["N", "2a", 0.1281, 0, 0.8691], ["N", "2a", 0.1785, 0, 0.4785], ["N", "2a", 0.4621, 0, 0.5367], ["N", "2a", 0.5144, 0, 0.1574], ["N", "2a", 0.7913, 0, 0.2067], ["N", "2a", 0.8451, 0, 0.8202]], "relaxed_in": "r²SCAN", "starting_structure": "a calculated one from the Materials Project"}, "values": {"trapping_energy_eV": 0.0}, "ground_state": {"method": "r²SCAN", "program": "our DFT code", "energy_above_hull_meV_per_atom": 6, "magnetic_order": "none"}, "notes_on_the_results": {"notes": ["The supercell has 96 atoms, and its images lie 9.7 Å apart. In that cell, at one mean-value k-point, away from Γ, VASP relaxed five starting distortions with PBEsol, in which none bound the electron, and then the likeliest of them with r²SCAN. In r²SCAN, at that k-point, the undistorted cell's lowest empty orbital is 65% on N, 27% on Ga and 8% on Al, counting only what lies within spheres about the atoms, which would miss much of it if it is s-like.", "No self-trapped electron was found. Held on and around one Ga (one with 4 N neighbours), it costs 1.03 eV more than a free electron at the conduction-band bottom, and is on the verge of spreading out. So the trapping energy is given as 0. A large polaron, wider than the cell, isn't ruled out.", "A starting distortion around a single atom was calculated for Ga and Al, and for no other element. A lower state may have been missed, since the starting structures covered two of the four sites of Al."]}, "run_times": {"this_property": ["Our DFT code, r²SCAN single point (12 atoms, 81 k-points): 15 s on 4 vCPUs (AMD EPYC 7R13).", "Our DFT code, r²SCAN DFPT Γ-point phonons, permittivity and Born charges with their ground state (12 atoms, 81 k-points, further k-points of its own for the field's response): 54 s on 4 vCPUs (Intel Xeon 6975P-C).", "pydefect, finite-size charge corrections: 6 s on 4 vCPUs (AMD EPYC)."]}}